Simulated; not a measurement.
{"material": "amorphous Al₅₆Si₄₄ oxynitride with 44% N", "family": "silicate glasses and oxynitrides", "design": {"base": "Si", "second": "Al", "second_percent": 56, "third": null, "third_percent": 0, "fourth": null, "fourth_percent": 0, "nitrogen": 44}, "nominal_atomic_percent": {"Al": 23.24, "N": 25.74, "O": 32.76, "Si": 18.26}, "method": "The learned potential PET-MAD-S 1.6 cooled 6 melts of about 100 atoms (starting temperature 3600 to 4200 K) at 80 to 91 K/ps, with its pressure corrected to DFT's, to 45% of their starting temperature, and then to 300 K in a few ps. r²SCAN+rVV10 then relaxed each glass's atoms and volume at 0 K. Springs kept the hot anions from pairing. So fast a quench leaves more disorder than a real glass has, and the composition may really crystallise or unmix. VASP then calculated the cells in r²SCAN+rVV10 at one k-point, without spin. A learned potential proposes how the ions follow a strain or a field, and directions in which it slides are pinned. That can leave one cell's modulus a fifth too high. The moduli are Voigt's averages, an upper bound. Neighbours are counted within 1.32 times the cation's usual distance to its three nearest anions, and their means are over the cations. The mean bond length averages each kind of bond's median. The formation energy is from the elements' crystals and molecules, with no correction. The electrons' responses are plain r²SCAN's. The spectrum is of independent electrons on a finer mesh, with the empty bands raised by HSE06's shift. Tauc's line is fitted where α is 30,000 to 200,000 per cm, and no gap is given where it ends well below the cells' lowest transitions. The index is at 633 nm, from ε∞ in a finite field, with that spectrum's dispersion.", "check_against_measurements": {"summary": "Against measurements on dense films and bulk glasses of oxides and oxynitrides, this method's mean error, and its root-mean-square error in a change, were: density 1% low and 5% (45 cases); Young's modulus 18% low and 21% (29 cases); index 1% high and 3% (34 cases); dielectric constant κ 3% low and 37% (76 cases); Tauc gap 13% low and 23% (31 cases, and 1 with no value). Over amorphous materials of all sorts, they were 1% high and 2% for 50 bond lengths, and 1% high and 13% for 53 coordination numbers. No formation energy or thermal conductivity was compared.", "properties": {"density": {"bar": "met", "least_change_taken_as_resolved": "12%"}, "Young's modulus": {"bar": "missed, with an error in a change of 21% (23% among films), against a bar of 11% and 64% for predicting no change", "least_change_taken_as_resolved": "26%"}, "refractive index": {"bar": "missed, with an error in a change of 4.1% among films, against a bar of 3.5% and 19% for predicting no change", "least_change_taken_as_resolved": "7%"}, "dielectric constant κ": {"bar": "missed, with an error in a change of 37% (45% among films), against a bar of 15% and 90% for predicting no change", "least_change_taken_as_resolved": "57%"}, "Tauc gap": {"bar": "missed, with an error in a change of 23%, against a bar of 9% and 39% for predicting no change", "least_change_taken_as_resolved": "26%"}, "mean bond length": {"bar": "missed, with an error in a change of 2.7% among films, against a bar of 2% and 22% for predicting no change", "least_change_taken_as_resolved": "4%"}, "mean coordination number": {"bar": "missed, with an error in a change of 13% (15% among films), against a bar of 10% and 69% for predicting no change", "least_change_taken_as_resolved": "17%"}}}, "density_g_per_cm3": {"mean": 3.007, "standard_error": 0.023, "cells": 6}, "youngs_modulus_gpa": {"mean": 181.033, "standard_error": 2.93, "cells": 6}, "refractive_index": {"mean": 1.823, "standard_error": 0.008, "cells": 4}, "static_dielectric_constant": {"mean": 8.263, "standard_error": 0.245, "cells": 4}, "tauc_gap_ev": {"mean": 5.045, "standard_error": 0.08, "cells": 4}, "mean_coordination": {"mean": 4.233, "standard_error": 0.027, "cells": 6}, "mean_bond_length_angstrom": {"mean": 1.786, "standard_error": 0.002, "cells": 6}, "formation_energy_ev_per_atom": {"mean": -2.21, "standard_error": 0.007, "cells": 6}, "neighbours": {"Al": {"N": {"number": 1.879, "median_distance_angstrom": 1.884}, "O": {"number": 2.507, "median_distance_angstrom": 1.829}}, "N": {"Al": {"number": 1.708, "median_distance_angstrom": 1.884}, "Si": {"number": 1.63, "median_distance_angstrom": 1.716}}, "O": {"Al": {"number": 1.782, "median_distance_angstrom": 1.829}, "Si": {"number": 0.959, "median_distance_angstrom": 1.665}}, "Si": {"N": {"number": 2.303, "median_distance_angstrom": 1.716}, "O": {"number": 1.734, "median_distance_angstrom": 1.665}}}, "spectrum": {"note": "Near and below the gap it includes the defect states that so fast a quench leaves.", "photon_energy_ev": [4.0, 4.5, 5.0, 5.5, 6.0, 6.5, 7.0, 7.5, 8.0], "epsilon_2": [0.003, 0.017, 0.05, 0.133, 0.317, 0.509, 0.796, 1.295, 1.794]}, "notes_on_the_results": {"remarks": ["HSE06's highest filled and lowest empty levels at Γ, which may be a defect's, lie 4.38, 4.15, 4.69, 4.05 eV apart in the cells. It puts the six levels on each side of the gap 0.92 eV further apart, on average, than r²SCAN does.", "Tauc's line is fitted to the cells' mean r²SCAN spectrum of independent electrons, raised by that much, where α is 30,000 to 200,000 cm⁻¹. α first reaches 10,000 cm⁻¹ at 5.20 eV and 100,000 cm⁻¹ at 6.70 eV.", "The cells' own indices are 1.848, 1.817, 1.812, 1.816, and those cells' mean density is 3.026 g/cm³."]}, "run_times": ["melt and quench on the learned potential PET-MAD-S 1.6 (with VASP's single points, to correct its pressure), 6 runs (99 to 101 atoms): 4,906 to 6,613 s each on 4 vCPUs (AMD EPYC).", "r²SCAN+rVV10 relaxation in VASP, 6 runs (99 to 101 atoms): 276 to 381 s each on 16 vCPUs (AMD EPYC).", "r²SCAN response to a field in VASP, 4 runs (99 to 101 atoms): 409 to 1,336 s each on 16 vCPUs (AMD EPYC, Intel Xeon).", "r²SCAN+rVV10 force constants in VASP, 4 runs (99 to 101 atoms): 563 to 706 s each on 16 vCPUs (AMD EPYC).", "r²SCAN+rVV10 elastic constants in VASP, 6 runs (99 to 101 atoms): 503 to 969 s each on 16 vCPUs (AMD EPYC, Intel Xeon).", "HSE06 levels in VASP, 4 runs (99 to 101 atoms): 121 to 145 s each on 16 vCPUs (AMD EPYC).", "r²SCAN optical spectrum in VASP, 4 runs (99 to 101 atoms): 295 to 516 s each on 16 vCPUs (AMD EPYC)."]}